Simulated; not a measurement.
{"formula": "NiRhF6", "space_group": "Fm-3m", "property": "orbital make-up of the electronic states", "method": {"name": "r²SCAN+U (U = 2.4 eV on Ni), with Löwdin's projections of the states", "program": "our DFT code", "known_error": "In our tests on eleven compounds of Cr to Ni, VASP's U, which acts on other orbitals than our DFT code's, gave the d states 1 to 9 points more of the valence edge, in one made the lowest empty state another band's, and moved the d states' centre up by up to 0.4 eV and the anion's p down by up to 0.6 in the five where those were compared, while another choice of orbitals often changes a share by 10 to 60% of itself."}, "notes": ["Our DFT code projects the states on free atoms' orbitals, made orthogonal by Löwdin's method, and our own script averages over energy, so counts and shares are approximate.", "A shell's centre is the mean energy of the middle 80% of its filled states, over all its element's atoms, and its marks are the means around their 10% and 90% points. Its count includes its share of the bonds, so a formally empty shell has one too.", "What a shell has below the lowest energy that is counted, as in the 2s bands of N, O and F, is left out, so its count can be short.", "Energies are from the valence-band top, and states are counted down to −12 eV. A shell may have gaps between its marks, so its centre is a mean and needn't be a level. Weight in a distant band can pull a mark far out, and the centre too.", "The U lowers the filled states of the shell that it acts on and raises the empty ones, so these figures depend on its size.", "The shares of the highest filled and the lowest empty state are means over any states that are degenerate with them. Those within 0.3 eV can differ, since a flatter band nearby can outweigh that state.", "The rest of the states lies in shells that aren't named, such as most elements' outer s, or in no orbital, as between the atoms. Most metals' empty p shells aren't projected on, so their neighbours' counts and shares take in part of that weight.", "The remaining notes are on the crystal's structure and ground state.", "r²SCAN+U can choose the wrong magnetic order, or give one to a crystal that really has none."], "caution": "The crystal's structure or ground state is in some doubt; see the notes after the results.", "values": {"filled_shells": {"Ni 3d": {"electrons_per_atom": 8.1, "centre_eV": -2.96, "lower_mark_eV": -5.8, "upper_mark_eV": -1.4}, "Rh 4d": {"electrons_per_atom": 6.6, "centre_eV": -3.38, "lower_mark_eV": -7.0, "upper_mark_eV": -0.2}, "F 2p": {"electrons_per_atom": 5.6, "centre_eV": -3.88, "lower_mark_eV": -6.5, "upper_mark_eV": -1.7}}, "shares_within_0.3_eV_of_the_valence_band_top_percent": {"Rh 4d": 56, "F 2p": 39, "Ni 3d": 4, "the rest": 1}, "shares_within_0.3_eV_of_the_conduction_band_bottom_percent": {"Rh 4d": 65, "F 2p": 32, "Ni 3d": 2, "the rest": 1}, "shares_of_the_highest_filled_state_percent": {"Rh 4d": 56, "F 2p": 43, "the rest": 1}, "shares_of_the_lowest_empty_state_percent": {"Rh 4d": 68, "F 2p": 31, "the rest": 2}, "other_spins_edge_below_the_valence_band_top_eV": 0.29, "other_spins_edge_above_the_conduction_band_bottom_eV": 1.35, "top_and_bottom_have_opposite_spins": false}, "structure": {"cell": {"a": 7.786}, "sites": [["Ni", "4a", 0, 0, 0], ["Rh", "4b", 0.5, 0.5, 0.5], ["F", "24e", 0.2543, 0, 0]], "relaxed_in": "r²SCAN+U (U = 2.4 eV on Ni)", "starting_structure": "a calculated one from the Alexandria database"}, "ground_state": {"method": "r²SCAN+U", "program": "our DFT code", "energy_above_hull_meV_per_atom": 74, "magnetic_order": "ferromagnetic"}, "notes_on_the_results": {"notes": ["The remaining notes are on the crystal's structure and ground state.", "The crystal lies 74 meV per atom above another structure of this formula, one from the Materials Project in space group R-3.", "A distortion to a lower symmetry shifts atoms by up to 0.03 Å, which is averaged out in the structure that is given.", "The electrons with a U may settle in several states, and this is the lowest that a search found in this cell.", "The crystal has moments on Rh, which has no U, and in our tests on such compounds the gap in r²SCAN+U was typically a third of HSE06's.", "The ground state leaves out spin–orbit coupling, which is strong on Rh, and can change or remove the moments, and with them the order and any gap."]}, "run_times": {"this_property": ["Our DFT code, r²SCAN+U single point with density of states (8 atoms, 8×8×8 k-mesh, 14×14×14 k-mesh for the density of states, spin-polarised): 23 s on 16 vCPUs (AMD EPYC)."]}}